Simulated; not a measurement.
{"formula": "KNbF6", "space_group": "P4_2/mcm", "property": "spin–orbit splittings at the band edges", "method": {"name": "r²SCAN with spin–orbit coupling", "program": "dft", "known_error": "In our tests on 11 semiconductors with no atom heavier than tellurium, r²SCAN's split-off energies were typically 5% under the measured ones (in Carrier and Wei, arXiv:cond-mat/0403409), while its gaps are usually too narrow, and its spin splittings have had only one test against measurement (Sakano et al., arXiv:1205.3005)."}, "notes": ["The bands, and so the gap, were made self-consistent with spin–orbit coupling, with no atom moved.", "The crystal has an inversion, which with time reversal keeps every level twofold, so no band's spins are split.", "The remaining notes are on the crystal's structure and ground state.", "The gap of a halide in r²SCAN is typically 25 to 35% too narrow, by our tests."], "values": {"r²SCAN_gap_without_the_coupling_eV": 6.12, "r²SCAN_gap_with_the_coupling_eV": 6.09, "valence_top_at": "Γ", "conduction_bottom_at": "M", "valence_spin_splitting_meV": 0, "valence_spin_splitting_coefficient_α_eV_Å": 0, "conduction_spin_splitting_meV": 0, "conduction_spin_splitting_coefficient_α_eV_Å": 0}, "structure": {"cell": {"a": 5.262, "c": 9.673}, "sites": [["K", "2b", 0, 0, 0.25], ["Nb", "2c", 0.5, 0.5, 0], ["F", "4i", 0.2429, 0.2429, 0], ["F", "8o", 0.3181, 0.3181, 0.362]], "relaxed_in": "r²SCAN", "starting_structure": "a calculated one from the Materials Project"}, "ground_state": {"method": "r²SCAN", "program": "dft", "energy_above_hull_meV_per_atom": 0, "magnetic_order": "none"}, "notes_on_the_results": {"notes": ["Without the coupling, neither edge is a threefold level that lies clear of the other bands, so no split-off energy is given.", "The remaining notes are on the crystal's structure and ground state.", "The crystal's relaxation began in space group P-4c2 with 16 atoms in the primitive cell, and ended within 0.03 Å of the higher symmetry of space group P4_2/mcm."]}, "run_times": {"this_property": ["r²SCAN+SOC single point with band energies (16 atoms, 36 k-points, with a search for the band edges over many further k-points): 13 s on 16 vCPUs (AMD EPYC)."]}}